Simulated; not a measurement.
{"material": "amorphous SiO₂/largely crystalline HfO₂ with an oxide layer of 50% Tc and 50% Yb", "family": "dipole layers between amorphous silica and largely crystalline hafnia", "design": {"dopant": "Tc", "codopant": "Yb", "share": 50}, "added_cations_1e14_per_cm2": {"Tc": 3.63, "Yb": 3.63}, "method": "Learned potentials made this structure. NEP89 quenched the two films, and PET-MAD relaxed them, and then, with every mass set to 25 u, melted the middle of the stack at 5000 K, held it at 3200 K for 4.5 ps, cooled it to 1400 K in 9 ps and then to 100 K, and relaxed it. r²SCAN in VASP at 420 eV (PAW, Γ point, dipole correction) then relaxed it for up to 12 steps, towards 0.12 eV/Å. Atoms tagged 0 stayed where the potentials put them, and those tagged 2 moved as one body. A threshold shift is the vacuum step of a blank, which is the same stack with a layer of HfO₂, less this stack's. The learned potential is poor for open 4f shells, so it melted Lu in place of Yb, and only the DFT relaxation tells the two apart. There Yb is trivalent, with its 4f electrons held in the core, so their levels are left out of the gap. In trials with Tc alone, no chain of bonds joined the silica to the hafnia in 8 of 11 cells. The shift of such a cell is that of two separate faces with the oxide between them, and not of a bonded gate stack. Our DFT code has no PAW file of Eu, Gd or Yb with 4f in the core, so VASP calculated these cells. The undoped ones are our DFT code's.", "check_against_measurements": "This method missed its check: for six elements, differences between mean shifts were 0.32 V off, where 0.25 was allowed and predicting no change gives 0.44. That supports a large change's direction, and not its size. The other quantities are unchecked. No measured shift was compared for Tc. No measured shift was compared for Yb.", "limits": "There is no silicon channel, gate metal or fixed charge, and the layer was put at the interface by hand. The potentials have no explicit long-range electrostatics. PET-MAD's energies favour large dipoles more than r²SCAN's do, so it probably exaggerates differences between layers. The slab's free faces can set its gap. The melt's height is fixed by an assumed volume for each oxide, which the added thickness mostly repeats.", "note": "This is one small glass. Its step scatters from glass to glass by 0.6 to 1.2 V, depending on the layer, so only the mean of many is a prediction. A state's shares are of its weight inside VASP's PAW spheres, and another division would give other shares.", "zero_of_the_shifts": "The blank only adds HfO₂ to HfO₂, which should shift nothing, yet its vacuum step lies 0.26 ± 0.05 V from that of the stack with no layer, for an unknown cause. So the zero of these shifts is unsure by about that much, and those from the blank were mostly more negative than the measured ones.", "left_out_of_the_mean_because": "the gap was under 0.2 eV", "r2SCAN": {"vacuum_step_hafnia_less_silica_eV": 1.038, "slab_gap_eV": 0.09, "highest_filled_state_shares": {"Si": 0.0, "O": 0.31, "Hf": 0.01, "Yb": 0.05, "Tc": 0.63}, "lowest_empty_state_shares": {"Si": 0.0, "O": 0.34, "Hf": 0.01, "Yb": 0.06, "Tc": 0.59}, "threshold_shift_V": -2.434, "largest_force_left_eV_per_angstrom": 0.892, "dopants": {"Tc": {"effective_coordination_number": 3.93, "oxygen_bond_angstrom": 1.753, "share_of_its_oxygens_on_Si": 0.0, "share_of_its_oxygens_on_Hf": 0.31}, "Yb": {"effective_coordination_number": 5.19, "oxygen_bond_angstrom": 2.196, "share_of_its_oxygens_on_Si": 0.32, "share_of_its_oxygens_on_Hf": 0.32}}, "Si_O_Si_bridges": 44, "oxygens_on_one_Si": 7, "O_O_bonds": 1}, "structure_from_the_learned_potentials": {"cell_angstrom": [10.5, 10.5, 31.0], "elements": "Si O O Si O O O O O O O O O O Si O O O O Si O Si O Si O O O Si O O Si O Si Si O O O O O Si O O Si Si Si Si Si O O O O O O Si Si O O O Si Si Si Si O O O O O O Si Si O O O O Hf O O Hf Hf O O Hf O O O O O Hf Hf O O Hf Hf O O Hf O O O O O Hf O O O Hf Hf Hf O O Hf O O O Hf O O O O O O O O Hf O Hf Hf Hf Hf O O O O O O O O Hf Hf Hf Hf O O O O O O O O O Yb O O O O Yb Tc Tc Yb Tc O O O O O O O Tc O O O Yb", "tags": "1001111100110100100000001010110110011001000101000001100100111100111110012212212222211111122211212111212122211212122211221122112121112212122211111111111111111111111111111111", "positions_angstrom": [[6.307, 5.604, 9.778], [6.033, 1.217, 6.497], [3.886, 8.082, 8.813], [3.01, 4.556, 13.672], [1.484, 1.339, 12.084], [2.075, 7.752, 12.776], [10.376, 0.678, 9.834], [6.688, 4.28, 10.518], [4.447, 2.524, 8.223], [1.002, 2.716, 5.46], [3.3, 3.291, 12.64], [9.451, 0.971, 12.32], [8.086, 0.843, 8.182], [0.344, 9.4, 11.683], [3.244, 1.565, 8.753], [6.092, 9.52, 8.029], [1.056, 5.04, 12.134], [9.304, 9.105, 8.232], [6.905, 5.936, 6.225], [1.547, 9.244, 6.064], [5.449, 5.414, 8.476], [9.769, 4.477, 8.692], [0.288, 3.91, 7.592], [2.596, 6.413, 6.187], [7.266, 9.93, 12.722], [10.462, 9.365, 5.784], [8.237, 9.972, 10.463], [6.982, 0.121, 7.199], [3.398, 4.269, 15.19], [7.376, 1.92, 11.23], [2.14, 1.703, 6.075], [8.977, 4.08, 11.843], [3.512, 7.49, 13.573], [4.805, 9.402, 9.0], [7.857, 9.764, 6.131], [8.814, 3.298, 9.345], [4.569, 8.543, 12.799], [8.753, 5.523, 8.002], [1.642, 5.239, 5.589], [3.002, 1.913, 11.866], [5.622, 3.816, 6.324], [9.032, 7.354, 6.168], [8.516, 5.862, 6.438], [7.974, 0.519, 11.818], [4.952, 2.414, 6.673], [0.25, 0.518, 11.473], [9.152, 8.893, 6.596], [4.192, 6.049, 6.167], [2.104, 0.169, 5.523], [2.278, 7.878, 5.482], [9.487, 4.816, 5.577], [3.013, 2.075, 10.248], [1.514, 7.719, 9.989], [5.515, 5.344, 6.84], [2.284, 7.912, 8.564], [5.347, 9.613, 10.534], [2.138, 6.531, 7.742], [2.01, 1.713, 7.711], [9.088, 10.454, 9.125], [1.669, 8.5, 11.414], [10.033, 5.337, 11.56], [8.028, 3.334, 10.772], [3.814, 0.082, 8.591], [1.738, 9.137, 7.667], [10.424, 5.223, 9.959], [2.849, 9.56, 11.071], [6.535, 6.998, 10.384], [4.151, 0.812, 12.322], [4.292, 9.778, 11.787], [0.465, 4.179, 6.002], [3.65, 2.209, 5.725], [3.58, 7.84, 15.126], [7.152, 10.086, 25.474], [1.904, 3.075, 25.491], [7.284, 8.329, 21.42], [1.904, 10.079, 25.479], [4.347, 6.572, 25.54], [2.091, 8.321, 21.349], [5.776, 3.075, 24.0], [9.591, 3.079, 25.537], [7.151, 3.082, 25.467], [0.531, 10.08, 24.007], [9.593, 6.582, 25.531], [0.562, 8.328, 19.961], [10.094, 3.047, 18.046], [8.551, 10.002, 21.511], [3.481, 4.707, 19.684], [4.81, 3.149, 20.113], [7.388, 4.861, 21.408], [1.904, 6.582, 25.49], [4.347, 3.07, 25.535], [0.533, 3.081, 24.016], [2.208, 4.786, 21.392], [8.794, 4.777, 19.937], [9.916, 4.83, 23.722], [4.712, 9.973, 20.135], [1.94, 8.327, 23.527], [0.764, 10.091, 21.837], [6.017, 10.085, 21.824], [3.331, 3.006, 21.552], [7.188, 8.329, 23.522], [10.073, 6.44, 20.183], [9.914, 8.331, 23.716], [0.81, 6.559, 21.856], [1.943, 4.832, 23.534], [8.446, 8.33, 25.104], [3.196, 1.322, 25.112], [7.411, 1.332, 21.396], [1.347, 4.853, 13.569], [7.19, 4.837, 23.518], [2.139, 1.324, 21.428], [4.347, 10.072, 25.538], [1.394, 7.884, 16.774], [9.593, 10.08, 25.53], [8.443, 1.33, 25.101], [7.187, 1.33, 23.516], [5.931, 8.291, 19.893], [6.037, 6.596, 21.851], [9.915, 1.333, 23.717], [4.66, 1.323, 23.716], [3.272, 10.088, 21.561], [2.239, 2.661, 17.617], [4.665, 4.826, 23.725], [3.196, 8.322, 25.113], [6.053, 3.049, 21.793], [4.676, 6.546, 19.954], [8.443, 4.83, 25.104], [10.025, 10.185, 20.135], [5.777, 10.076, 24.005], [0.802, 3.08, 21.881], [8.545, 3.062, 21.734], [3.375, 8.387, 19.658], [1.94, 1.334, 23.528], [4.663, 8.324, 23.722], [3.291, 6.573, 21.454], [7.153, 6.581, 25.484], [3.445, 1.292, 19.589], [0.534, 6.58, 24.013], [5.782, 6.576, 24.01], [3.199, 4.823, 25.118], [9.968, 3.098, 20.277], [5.985, 4.872, 19.944], [8.554, 6.737, 21.462], [4.27, 6.512, 17.911], [7.978, 1.884, 16.665], [6.028, 1.266, 19.807], [3.825, 5.92, 13.188], [10.131, 6.177, 15.252], [1.447, 5.221, 17.066], [0.08, 1.737, 15.67], [6.111, 1.267, 17.602], [8.746, 1.406, 19.834], [7.068, 7.085, 17.339], [9.278, 6.72, 11.882], [9.73, 6.502, 18.086], [7.788, 8.138, 11.639], [0.362, 6.503, 16.72], [8.069, 8.406, 17.581], [3.587, 4.554, 17.255], [9.672, 1.686, 17.069], [2.102, 10.337, 17.41], [9.95, 0.157, 17.867], [4.664, 10.142, 18.036], [4.944, 3.003, 18.036], [0.762, 1.345, 19.97], [9.286, 8.402, 16.403], [4.132, 1.302, 16.258], [3.124, 1.182, 17.663], [0.792, 4.805, 19.966], [8.567, 8.606, 19.331], [7.149, 9.814, 17.22], [3.533, 8.351, 17.182]]}, "structure_after_r2SCAN": {"cell_angstrom": [10.5, 10.5, 31.0], "elements": "Si O O Si O O O O O O O O O O Si O O O O Si O Si O Si O O O Si O O Si O Si Si O O O O O Si O O Si Si Si Si Si O O O O O O Si Si O O O Si Si Si Si O O O O O O Si Si O O O O Hf O O Hf Hf O O Hf O O O O O Hf Hf O O Hf Hf O O Hf O O O O O Hf O O O Hf Hf Hf O O Hf O O O Hf O O O O O O O O Hf O Hf Hf Hf Hf O O O O O O O O Hf Hf Hf Hf O O O O O O O O O Yb O O O O Yb Tc Tc Yb Tc O O O O O O O Tc O O O Yb", "tags": "1001111100110100100000001010110110011001000101000001100100111100111110012212212222211111122211212111212122211212122211221122112121112212122211111111111111111111111111111111", "positions_angstrom": [[6.181, 5.585, 9.848], [6.033, 1.217, 6.497], [3.886, 8.082, 8.813], [2.941, 4.518, 13.536], [1.441, 1.308, 12.071], [2.038, 7.66, 12.666], [10.318, 0.661, 9.855], [6.646, 4.246, 10.484], [4.447, 2.524, 8.223], [1.002, 2.716, 5.46], [3.264, 3.291, 12.483], [9.388, 0.941, 12.308], [8.086, 0.843, 8.182], [0.314, 9.375, 11.664], [3.244, 1.565, 8.753], [6.092, 9.52, 8.029], [0.928, 5.098, 12.082], [9.304, 9.105, 8.232], [6.905, 5.936, 6.225], [1.547, 9.244, 6.064], [5.449, 5.414, 8.476], [9.769, 4.477, 8.692], [0.288, 3.91, 7.592], [2.596, 6.413, 6.187], [7.111, 10.022, 12.734], [10.462, 9.365, 5.784], [8.166, 9.933, 10.485], [6.982, 0.121, 7.199], [3.193, 4.128, 15.03], [7.346, 1.914, 11.178], [2.14, 1.703, 6.075], [8.904, 4.101, 11.825], [3.45, 7.39, 13.489], [4.805, 9.402, 9.0], [7.857, 9.764, 6.131], [8.809, 3.296, 9.327], [4.556, 8.453, 12.747], [8.753, 5.523, 8.002], [1.642, 5.239, 5.589], [2.961, 1.858, 11.851], [5.622, 3.816, 6.324], [9.032, 7.354, 6.168], [8.516, 5.862, 6.438], [7.906, 0.523, 11.814], [4.952, 2.414, 6.673], [0.197, 0.488, 11.49], [9.152, 8.893, 6.596], [4.192, 6.049, 6.167], [2.104, 0.169, 5.523], [2.278, 7.878, 5.482], [9.487, 4.816, 5.577], [2.977, 2.029, 10.236], [1.468, 7.728, 9.943], [5.515, 5.344, 6.84], [2.284, 7.912, 8.564], [5.331, 9.588, 10.538], [2.138, 6.531, 7.742], [2.01, 1.713, 7.711], [9.037, 10.422, 9.161], [1.632, 8.484, 11.374], [9.912, 5.39, 11.539], [8.002, 3.324, 10.744], [3.814, 0.082, 8.591], [1.738, 9.137, 7.667], [10.369, 5.262, 9.947], [2.833, 9.53, 11.054], [6.4, 6.97, 10.464], [4.114, 0.768, 12.316], [4.27, 9.732, 11.794], [0.465, 4.179, 6.002], [3.65, 2.209, 5.725], [3.377, 7.711, 15.018], [6.332, 9.699, 24.992], [1.084, 2.688, 25.009], [6.527, 7.946, 20.924], [1.084, 9.693, 24.997], [3.527, 6.185, 25.058], [1.248, 7.94, 20.908], [4.956, 2.688, 23.518], [8.771, 2.692, 25.055], [6.331, 2.696, 24.985], [-0.289, 9.694, 23.525], [8.773, 6.195, 25.049], [-0.23, 7.965, 19.509], [9.273, 2.534, 17.557], [7.735, 9.66, 21.114], [2.649, 4.311, 19.319], [3.958, 2.731, 19.734], [6.591, 4.485, 20.92], [1.084, 6.195, 25.008], [3.527, 2.683, 25.053], [-0.287, 2.694, 23.534], [1.329, 4.417, 20.937], [7.956, 4.403, 19.397], [9.096, 4.443, 23.24], [3.892, 9.598, 19.776], [1.12, 7.941, 23.045], [-0.072, 9.699, 21.384], [5.22, 9.69, 21.386], [2.473, 2.624, 21.142], [6.368, 7.942, 23.04], [9.229, 6.072, 19.65], [9.094, 7.944, 23.234], [-0.035, 6.174, 21.372], [1.123, 4.446, 23.052], [7.626, 7.943, 24.622], [2.376, 0.936, 24.63], [6.604, 0.945, 20.934], [1.288, 4.824, 13.483], [6.37, 4.451, 23.036], [1.287, 0.941, 20.967], [3.527, 9.686, 25.056], [0.65, 7.782, 15.951], [8.773, 9.693, 25.048], [7.623, 0.943, 24.619], [6.367, 0.944, 23.034], [5.097, 7.906, 19.505], [5.24, 6.197, 21.391], [9.095, 0.946, 23.235], [3.84, 0.936, 23.234], [2.438, 9.718, 21.176], [1.414, 2.297, 17.14], [3.845, 4.439, 23.243], [2.376, 7.935, 24.631], [5.238, 2.648, 21.355], [3.883, 6.17, 19.604], [7.623, 4.443, 24.622], [9.18, 9.768, 19.704], [4.957, 9.689, 23.523], [-0.052, 2.704, 21.401], [7.721, 2.685, 21.211], [2.554, 8.038, 19.291], [1.12, 0.948, 23.046], [3.843, 7.937, 23.24], [2.448, 6.189, 21.032], [6.333, 6.194, 25.001], [2.623, 0.911, 19.243], [-0.286, 6.194, 23.531], [4.962, 6.189, 23.528], [2.379, 4.436, 24.636], [9.136, 2.713, 19.766], [5.143, 4.461, 19.509], [7.735, 6.305, 20.987], [3.434, 6.175, 17.637], [7.215, 1.301, 16.192], [5.213, 0.862, 19.411], [3.802, 5.843, 13.034], [9.39, 5.781, 14.62], [0.647, 5.244, 16.706], [-0.75, 1.136, 15.232], [5.369, 0.718, 17.219], [7.898, 0.993, 19.339], [6.209, 6.602, 17.011], [9.088, 6.751, 11.782], [8.959, 6.455, 17.608], [7.547, 8.14, 11.819], [-0.478, 6.464, 16.015], [7.347, 7.789, 17.276], [2.606, 4.28, 17.053], [8.877, 1.135, 16.648], [1.334, 10.081, 17.097], [9.151, -0.372, 17.443], [3.864, 9.761, 17.691], [3.996, 2.473, 17.684], [-0.111, 0.949, 19.54], [8.343, 7.818, 15.812], [3.445, 0.867, 15.835], [2.449, 0.902, 17.253], [-0.061, 4.429, 19.493], [7.758, 8.151, 19.1], [6.51, 9.344, 17.104], [2.682, 8.052, 16.983]]}, "run_times": ["melt and quench of 2 cells with the learned potential PET-MAD, 64 runs (172 atoms): 3,918 to 6,129 s each on 4 vCPUs (AMD EPYC).", "r²SCAN relaxation in VASP, 125 runs (172 atoms): 1,512 to 23,569 s each on 16 vCPUs (AMD EPYC, Intel Xeon).", "HSE06 single point in VASP, 4 runs (172 atoms): 1,584 to 2,868 s each on 16 vCPUs (AMD EPYC).", "r²SCAN relaxation in VASP, with no result as it passed its time limit, 2 runs: 24,004 s each on 16 vCPUs (AMD EPYC)."]}